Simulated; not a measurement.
{"formula": "ZrCu5Al7", "space_group": "Imm2", "property": "electric field gradients and quadrupole couplings", "method": {"name": "r²SCAN", "program": "dft", "known_error": "In our tests on 74 crystals, 83 quadrupole couplings of various elements lay typically 10% from the measured ones, and within 25% four times in five, though small ones can be far off."}, "notes": ["The gradients are for atoms at rest. Vzz is the tensor's principal value of largest size. A coupling is the size of eQVzz/h, for the isotope's tabulated quadrupole moment Q (Stone, IAEA, INDC(NDS)-0833, 2021). A site's number counts its element's sites in the structure's order."], "caution": "Some of these results are doubtful; see the notes after them.", "values": {"sites": {"Zr": {"Vzz_1e21_V_per_m2": -1.85, "asymmetry": 0.13, "isotope": "91Zr", "quadrupole_coupling_size_MHz": 7.88, "highest_NQR_line_MHz": 2.35}, "Cu1": {"Vzz_1e21_V_per_m2": 3.68, "asymmetry": 0.42, "Vzz_axis": "along c", "isotope": "63Cu", "quadrupole_coupling_size_MHz": 19.6, "highest_NQR_line_MHz": 10.1}, "Cu2": {"Vzz_1e21_V_per_m2": 2.74, "asymmetry": 0.69, "Vzz_axis": "at 75° to its shortest bond (to Al)", "isotope": "63Cu", "quadrupole_coupling_size_MHz": 14.6, "highest_NQR_line_MHz": 7.83}, "Al1": {"Vzz_1e21_V_per_m2": 1.93, "asymmetry": 0.73, "isotope": "27Al", "quadrupole_coupling_size_MHz": 6.83, "highest_NQR_line_MHz": 1.89}, "Al2": {"Vzz_1e21_V_per_m2": 1.23, "asymmetry": 0.78, "isotope": "27Al", "quadrupole_coupling_size_MHz": 4.35, "highest_NQR_line_MHz": 1.19}, "Al3": {"Vzz_1e21_V_per_m2": 1.49, "asymmetry": 0.53, "isotope": "27Al", "quadrupole_coupling_size_MHz": 5.28, "highest_NQR_line_MHz": 1.51}, "Al4": {"Vzz_1e21_V_per_m2": 2.19, "asymmetry": 0.18, "isotope": "27Al", "quadrupole_coupling_size_MHz": 7.76, "highest_NQR_line_MHz": 2.31}, "Al5": {"Vzz_1e21_V_per_m2": 2.16, "asymmetry": 0.06, "isotope": "27Al", "quadrupole_coupling_size_MHz": 7.66, "highest_NQR_line_MHz": 2.3}}}, "structure": {"cell": {"a": 5.049, "b": 8.549, "c": 8.511}, "sites": [["Zr", "2a", 0, 0, 0], ["Cu", "2b", 0, 0.5, 0.2627], ["Cu", "8e", 0.2483, 0.2531, 0.7426], ["Al", "2a", 0, 0, 0.3451], ["Al", "2a", 0, 0, 0.6557], ["Al", "2b", 0, 0.5, 0.7206], ["Al", "4d", 0, 0.3028, 0.4862], ["Al", "4d", 0, 0.3437, 1.0011]], "relaxed_in": "r²SCAN", "starting_structure": "a calculated one from the Alexandria database"}, "ground_state": {"method": "r²SCAN", "program": "dft", "energy_above_hull_meV_per_atom": 2, "magnetic_order": "none"}, "notes_on_the_results": {"notes": ["By Löwdin's projections, Cu1's d orbitals hold 9.72 electrons, and dxy + dx²−y² − (dxz + dyz)/2 − dz² is +0.02, with z along the axis of Vzz; Cu2's d orbitals hold 9.71 electrons, and dxy + dx²−y² − (dxz + dyz)/2 − dz² is +0.02, with z along the axis of Vzz. These counts move charge from anions to cations, so they compare only between sites with like neighbours, and to about 0.03 electron. A positive imbalance makes Vzz more positive, but uneven p orbitals, which aren't counted, often outweigh it.", "At Zr, Al1, Al2, Al3, Al4 and Al5, a coarser mesh of k-points may change the gradient by up to a quarter, or by 0.04 × 10²¹ V/m² where it is small."]}, "run_times": {"this_property": ["r²SCAN single point with electric field gradients, 2 runs (13 atoms): 12 s (500 k-points) and 24 s (1,215 k-points) on 16 vCPUs (AMD EPYC).", "r²SCAN single point (13 atoms, 500 k-points): 14 s on 16 vCPUs (AMD EPYC).", "Together these used 13 vCPU-minutes."]}}